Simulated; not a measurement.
{"formula": "GdPdTl", "space_group": "P-62m", "property": "magnetic moments under pressure", "method": {"name": "r²SCAN, from cells of slightly less and more volume with the shape and atoms relaxed, at 0 K", "program": "dft", "known_error": "In our tests of r²SCAN on three strongly magnetic metals, the net moment's fall with pressure was within 12% of the measured one in two of them, but three times too small in YFe₂, and in 29 crystals whose d ln m/d ln V was 1 or more, another meta-GGA found no magnetic order in half, and typically differed by a factor of two in the rest."}, "notes": ["The values leave out spin–orbit coupling.", "The remaining notes are on the crystal's structure and ground state.", "r²SCAN can choose the wrong magnetic order in a metal."], "values": {"log_moment_slope_with_log_volume": 0.08, "hydrostatic_bulk_modulus_GPa": 88.9}, "structure": {"cell": {"a": 7.795, "c": 3.869}, "sites": [["Gd", "3f", 0.4042, 0, 0], ["Pd", "1a", 0, 0, 0], ["Pd", "2d", "1/3", "2/3", 0.5], ["Tl", "3g", 0.7359, 0, 0.5]], "relaxed_in": "r²SCAN", "starting_structure": "a measured one from the Crystallography Open Database"}, "ground_state": {"method": "r²SCAN", "program": "dft", "energy_above_hull_meV_per_atom": 0, "magnetic_order": "ferromagnetic"}, "notes_on_the_results": {"notes": ["With 2% less and more volume (steps of 0.02 in ln V), and the shape and atoms relaxed, in the same magnetic order, the pressure changes by +1.86 and −1.69 GPa, which is a bulk modulus of 88.9 GPa. Each 1% of volume changes a by 0.26% and c by 0.47%.", "The integral of the spin density's size, which is 2.51 μB per atom, changes by −0.16% when squeezed and by +0.16% when stretched, so d ln m/d ln V is 0.08. The net moment changes by −0.008 and +0.009 μB per formula unit."]}, "run_times": {"this_property": ["r²SCAN relaxation in a fixed cell, 5 runs (9 atoms, 637 k-points, spin-polarised): from 25 s (1 step) to 57 s (2 steps) on 16 vCPUs (AMD EPYC), summing to 3.2 min."]}}